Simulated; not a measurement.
{"formula": "BaY3Ir", "space_group": "P2_1/m", "property": "orbital make-up of the electronic states", "method": {"name": "r²SCAN, with Löwdin's projections of the states", "program": "our DFT code", "known_error": "In our tests on 61 crystals, our DFT code and VASP agreed within 0.05 eV on a centre and 1 point on a share nine times in ten, but another choice of orbitals often changes a share by 10 to 60% of itself, and typically moves a centre by 0.1 eV, or by 0.3 for an early metal's d and 0.7 for a metal's p."}, "notes": ["Our DFT code projects the states on free atoms' orbitals, made orthogonal by Löwdin's method, and our own script averages over energy, so counts and shares are approximate.", "A shell's centre is the mean energy of the middle 80% of its filled states, over all its element's atoms, and its marks are the means around their 10% and 90% points. Its count includes its share of the bonds, so a formally empty shell has one too.", "Energies are from the Fermi level, and states are counted down to −12 eV, or −17 for Ba 5p and Y 4d. A shell may have gaps between its marks, so its centre is a mean and needn't be a level. Weight in a distant band can pull a mark far out, and the centre too.", "Densities of states are of both spins, and are converged to about 5%, except beside narrow peaks and in dips. Those at the Fermi level are averaged over about 0.1 eV, so beside a steep edge they take in its tail.", "The rest of the states lies in shells that aren't named, such as most elements' outer s, or in no orbital, as between the atoms. Most metals' empty p shells aren't projected on, so their neighbours' counts and shares take in part of that weight.", "The empty d shell of Ba is projected on for the shares, and not for the counts.", "The d shells of Ba and Y are wide enough to take in part of the neighbours' states, so their weight in the filled states and at the Fermi level can be too high.", "These states are calculated without spin–orbit coupling, which would split Ba 5p and Ir 5d."], "caution": "The crystal's structure or ground state is in some doubt; see the notes after the results.", "structure": {"cell": {"a": 9.284, "b": 3.782, "c": 9.726, "beta": 104.53}, "sites": [["Ba", "2e", 0.202, 0.25, 0.0245], ["Y", "2e", 0.5925, 0.25, 0.223], ["Y", "2e", 0.6637, 0.25, 0.5886], ["Y", "2e", 0.9762, 0.25, 0.3486], ["Ir", "2e", 0.2341, 0.25, 0.5857]], "relaxed_in": "r²SCAN", "starting_structure": "a calculated one from the Alexandria database"}, "values": {"filled_shells": {"Ba 5p": {"electrons_per_atom": 5.9, "centre_eV": -14.15, "lower_mark_eV": -14.6, "upper_mark_eV": -13.9}, "Y 4d": {"electrons_per_atom": 2.0, "centre_eV": -1.6, "lower_mark_eV": -3.4, "upper_mark_eV": -0.2}, "Ir 5d": {"electrons_per_atom": 8.1, "centre_eV": -2.76, "lower_mark_eV": -3.3, "upper_mark_eV": -1.9}}, "states_at_the_fermi_level_per_eV_per_atom": 0.82, "mean_states_per_eV_per_atom_in_ranges_from_the_fermi_level": {"−1.5 to 0 eV": 0.81, "−0.3 to 0 eV": 0.92, "0 to 0.3 eV": 0.85, "0 to 1.5 eV": 1.11}, "shares_at_the_fermi_level_percent": {"Y 4d": 57, "Ba 5d": 22, "Ir 5d": 4, "the rest": 16}, "states_at_the_fermi_level_per_eV_per_atom_of_its_element": {"Ba 5d": 0.9, "Y 4d": 0.79, "Ir 5d": 0.16}}, "ground_state": {"method": "r²SCAN", "program": "our DFT code", "energy_above_hull_meV_per_atom": 94, "magnetic_order": "antiferromagnetic"}, "notes_on_the_results": {"notes": ["Within 1.5 eV of the Fermi level the density of states, per eV and atom and averaged over about 0.1 eV, is highest (1.48) at the upper end of that range. Within 1.5 eV of the Fermi level it is lowest (0.51) at −1.40 eV.", "The remaining notes are on the crystal's structure and ground state.", "Only some starts reach its moments, and DFT often gives such a metal moments that the real one lacks, so this one's may not be real."]}, "run_times": {"this_property": ["Our DFT code, r²SCAN single point with density of states, 6 runs (20 atoms, 510-point k-mesh for the density of states, spin-polarised): from 4.0 min to 15 min (both of those: 81 k-points) on 16 vCPUs, summing to 54 min.", "Our DFT code, r²SCAN single point with density of states, 2 runs (20 atoms, 280 k-points, 510-point k-mesh for the density of states, spin-polarised): 26 to 28 min each on 32 vCPUs (Intel Xeon).", "Together these used 43 vCPU-hours.", "Of these, the runs added for the analysis of the shells (methods run: r²SCAN) used 21 vCPU-hours.", "Of these, the runs added for the analysis of the Fermi level (methods run: r²SCAN) used 22 vCPU-hours.", "A calculation may also rest on runs that weren't added for it."]}}